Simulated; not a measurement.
{"series": "Binding of C₂H₄N₄, to give M(II) with 1 × 3-amino-1,2,4-triazole, at a net charge of +2", "what_changes": "the element M", "about": "These values are gathered from the members' own records, and the series may have further members that aren't given here. A pair of members is compared in the methods that have both. The methods disagree on it if two put it in opposite orders, each by more than any stated margin, and it's otherwise too close to tell if one is within that margin. Signs are counted likewise. A percentage is null where the mean size is within the margin. Agreement between methods doesn't show that they're right.", "quantities": [{"quantity": "log₁₀ K of binding, with 12 outer waters", "methods_and_checks": ["Single points in def2-TZVPD and SMD water, with any CCSD(T) in a local approximation (DLPNO) and near its basis limit, on B3LYP-D4's structures and vibrations of the lowest forms that a learned potential proposed, at 25 °C. Any CCSD(T) has ωB97M-V's outer waters. All methods share their arrangements, which scatter by about 6 kJ/mol a solute, so small differences between members may be chance. Against 553 binding constants that were measured, or follow from measured constants, ωB97M-V's values with 12 outer waters were 2.5 powers of ten off on average (50% of their mean size), with a mean error of +1.8. The other methods' average misses were: PBE0-D3(BJ) 3.3, r²SCAN-D4 2.9, CCSD(T) 2.5 (on 131). Between like-charged cases that differ only in the ion or the ligand, the 2741 changes were off by 67% of their measured mean size, and 92% of the 1754 of a power of ten or more had the right sign. Within one oxidation state, the 2708 changes were off by 67% of their measured mean size, and 92% of the 1736 of a power of ten or more had the right sign. The check of ωB97M-V, whose marks were 2 powers of ten, 50% and 85%, was missed."], "members": [{"member": "Co", "note": "[Co(H₂O)₆]²⁺ + C₂H₄N₄ ⇌ [Co(C₂H₄N₄)(H₂O)₅]²⁺ + H₂O.", "ωB97M-V": 4.8, "PBE0-D3(BJ)": 4.7, "r²SCAN-D4": 4.5}, {"member": "Ni", "note": "[Ni(H₂O)₆]²⁺ + C₂H₄N₄ ⇌ [Ni(C₂H₄N₄)(H₂O)₅]²⁺ + H₂O.", "ωB97M-V": 5.6, "PBE0-D3(BJ)": 5.2, "r²SCAN-D4": 4.9}, {"member": "Cu", "note": "[Cu(H₂O)₆]²⁺ + C₂H₄N₄ ⇌ [Cu(C₂H₄N₄)(H₂O)₅]²⁺ + H₂O.", "ωB97M-V": 5.6, "PBE0-D3(BJ)": 5.6, "r²SCAN-D4": 5.0}, {"member": "Zn", "note": "[Zn(H₂O)₆]²⁺ + C₂H₄N₄ ⇌ [Zn(C₂H₄N₄)(H₂O)₅]²⁺ + H₂O.", "ωB97M-V": 4.3, "PBE0-D3(BJ)": 3.5, "r²SCAN-D4": 3.2, "CCSD(T)": 4.1}], "agreement": {"margin": 0.5, "all methods": {"on_each_member's_sign": {"agree": 4, "disagree": 0}, "on_each_pair's_order": {"agree": 2, "disagree": 0, "too_close_to_tell": 4}}, "PBE0-D3(BJ) against ωB97M-V": {"on_each_member's_sign": {"agree": 4, "disagree": 0}, "on_each_pair's_order": {"agree": 3, "disagree": 0, "too_close_to_tell": 3}, "mean_difference": -0.325, "mean_absolute_difference_as_percent_of_the_mean_size": 6.4, "mean_absolute_difference_in_changes_between_members_as_percent_of_their_mean_size": 57.4}, "r²SCAN-D4 against ωB97M-V": {"on_each_member's_sign": {"agree": 4, "disagree": 0}, "on_each_pair's_order": {"agree": 2, "disagree": 0, "too_close_to_tell": 4}, "mean_difference": -0.675, "mean_absolute_difference_as_percent_of_the_mean_size": 13.3, "mean_absolute_difference_in_changes_between_members_as_percent_of_their_mean_size": 53.2}}}, {"quantity": "log₁₀ K of binding, with no outer waters", "methods_and_checks": ["Single points in def2-TZVPD and SMD water, with any CCSD(T) in a local approximation (DLPNO) and near its basis limit, on B3LYP-D4's structures and vibrations of the lowest forms that a learned potential proposed, at 25 °C. Each species' form was chosen by ωB97M-V, allowing for outer waters, and so needn't be its lowest without them, or in another method. Against 553 binding constants that were measured, or follow from measured constants, ωB97M-V's values with no outer waters were 9.3 powers of ten off on average (185% of their mean size), with a mean error of +9.3. The other methods' average misses were: PBE0-D3(BJ) 10.0, r²SCAN-D4 10.1, LC-ωPBE-D3(BJ) 10.4, CCSD(T) 9.1 (on 188). Between like-charged cases that differ only in the ion or the ligand, the 2741 changes were off by 121% of their measured mean size, and 93% of the 1754 of a power of ten or more had the right sign. Within one oxidation state, the 2708 changes were off by 120% of their measured mean size, and 93% of the 1736 of a power of ten or more had the right sign. The check of ωB97M-V, whose marks were 2 powers of ten, 50% and 85%, was missed."], "members": [{"member": "Co", "note": "[Co(H₂O)₆]²⁺ + C₂H₄N₄ ⇌ [Co(C₂H₄N₄)(H₂O)₅]²⁺ + H₂O.", "ωB97M-V": 2.8, "PBE0-D3(BJ)": 3.4, "r²SCAN-D4": 3.0, "LC-ωPBE-D3(BJ)": 4.1}, {"member": "Ni", "note": "[Ni(H₂O)₆]²⁺ + C₂H₄N₄ ⇌ [Ni(C₂H₄N₄)(H₂O)₅]²⁺ + H₂O.", "ωB97M-V": 3.6, "PBE0-D3(BJ)": 4.3, "r²SCAN-D4": 3.7, "LC-ωPBE-D3(BJ)": 5.0}, {"member": "Cu", "note": "[Cu(H₂O)₆]²⁺ + C₂H₄N₄ ⇌ [Cu(C₂H₄N₄)(H₂O)₅]²⁺ + H₂O.", "ωB97M-V": 5.2, "PBE0-D3(BJ)": 6.2, "r²SCAN-D4": 5.8, "LC-ωPBE-D3(BJ)": 7.0}, {"member": "Zn", "note": "[Zn(H₂O)₆]²⁺ + C₂H₄N₄ ⇌ [Zn(C₂H₄N₄)(H₂O)₅]²⁺ + H₂O.", "ωB97M-V": 1.9, "PBE0-D3(BJ)": 2.6, "r²SCAN-D4": 1.7, "LC-ωPBE-D3(BJ)": 3.1, "CCSD(T)": 1.7}], "agreement": {"margin": 0.5, "all methods": {"on_each_member's_sign": {"agree": 4, "disagree": 0}, "on_each_pair's_order": {"agree": 6, "disagree": 0}}, "PBE0-D3(BJ) against ωB97M-V": {"on_each_member's_sign": {"agree": 4, "disagree": 0}, "on_each_pair's_order": {"agree": 6, "disagree": 0}, "mean_difference": 0.75, "mean_absolute_difference_as_percent_of_the_mean_size": 22.2, "mean_absolute_difference_in_changes_between_members_as_percent_of_their_mean_size": 11.2}, "r²SCAN-D4 against ωB97M-V": {"on_each_member's_sign": {"agree": 4, "disagree": 0}, "on_each_pair's_order": {"agree": 6, "disagree": 0}, "mean_difference": 0.175, "mean_absolute_difference_as_percent_of_the_mean_size": 8.1, "mean_absolute_difference_in_changes_between_members_as_percent_of_their_mean_size": 23.4}, "LC-ωPBE-D3(BJ) against ωB97M-V": {"on_each_member's_sign": {"agree": 4, "disagree": 0}, "on_each_pair's_order": {"agree": 6, "disagree": 0}, "mean_difference": 1.42, "mean_absolute_difference_as_percent_of_the_mean_size": 42.2, "mean_absolute_difference_in_changes_between_members_as_percent_of_their_mean_size": 17.8}}}, {"quantity": "the product's shortest bond from the centre to that ligand, in Å", "methods_and_checks": ["B3LYP-D4 in C-PCM water, with no outer waters. Each species' form was chosen by ωB97M-V, allowing for outer waters, and so needn't be its lowest without them, or in another method."], "members": [{"member": "Co", "note": "In [Co(C₂H₄N₄)(H₂O)₅]²⁺.", "B3LYP-D4": 2.078}, {"member": "Ni", "note": "In [Ni(C₂H₄N₄)(H₂O)₅]²⁺.", "B3LYP-D4": 2.046}, {"member": "Cu", "note": "In [Cu(C₂H₄N₄)(H₂O)₅]²⁺.", "B3LYP-D4": 1.969}, {"member": "Zn", "note": "In [Zn(C₂H₄N₄)(H₂O)₅]²⁺.", "B3LYP-D4": 2.061}]}]}